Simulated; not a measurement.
{"film": "amorphous InGaZnO₄ (cooled at 270 K/ps)", "defect": "one added H", "method": "Plane-wave PAW DFT in VASP 6.6.1, with the potentials In_d, Ga_d_GW, Zn, O and H, at 450 eV, in a periodic amorphous cell of about 72 metal atoms, made self-consistent at the one k-point (¼, ¼, ¼). Each run begins with a rough one in PBEsol, which in a charged cell gives a BRMIX warning, as it starts from neutral atoms. Every run is a single point at a structure that r²SCAN relaxed in our DFT code, in a cell that a learned potential had quenched. A defect's structure is a minimum from a search about one site. It needn't be the lowest there, nor its charge the stable one. The cell has one defect for about 100 O, and a uniform background cancels any charge. Its O are matched to the perfect film's by the least movement, which also names any vacant site, and a distance from the defect is from the nearest of that site and its H. r²SCAN and LAK are meta-GGAs, and HSE06 is a screened hybrid. A quadrupole coupling, as NMR sees it, is C_Q = eQV_zz/h, where V_zz is the largest principal value in size of the electric field gradient at the nucleus, with the atoms at rest and no spin. η is that tensor's asymmetry, from 0 to 1, and near 1 the sign of C_Q means little. Q is 2.85783 for ²H, −25.58 for ¹⁷O, 772 for ¹¹⁵In, 107 for ⁷¹Ga and 122 for ⁶⁷Zn, in mb (Pyykkö, Mol. Phys. 116, 1328, 2018), the last good to 8%. The cores are frozen, so their polarisation is left out. The atoms described are any H, any hydroxyl's O, the nearest metal to any H on metal and, where electrons are trapped, the nearby metal or pair of metals whose spheres gain most s electrons in r²SCAN. Beside an H, those must also match the metals that hold the electrons in our DFT code. If that leaves no O or no metal, the most changed one is added, which is that within 4 Å whose 1s level the defect moves most, up or down. In, Ga and Zn count as bonded to O within 2.65, 2.35 and 2.5 Å, and to H within 2.45, 2.2 and 2.25, and H to O within 1.3.", "film's_making": "The film is modelled by 8 cubic, periodic and stoichiometric cells of 168 atoms, with no surface and no hydrogen of their own. A learned potential cooled each from a melt, at 270 K/ps from 1,900 to 700 K, at no pressure. r²SCAN relaxed the cells to zero pressure, though a cube keeps a shear stress of about 1 GPa, and aged them: it put a vacancy (neutral, and +2) or a proton at each O, or a hydride beside each metal atom, relaxed, undid that and relaxed again, and kept any form that was over 0.04 eV lower with no O–O or metal–metal bond. A wider search can still find lower ones. A sputtered or ALD film isn't made so, and its structure may differ.", "known_errors": "Against PySCF's r²SCAN with all electrons in 11 small molecules, the gradients at In, Ga and Zn were on average 10 to 12% too small with the usual potentials, and 2 to 4% with semicore ones, which free the next s and p shells. With either they were about 4% too small at O, and 3% too large at H. In four cells of amorphous InGaZnO₄, semicore potentials raised In's by 10%, Ga's by 9% and Zn's by 4%. No value here is corrected for that. In five defects' cells with the usual potentials, a cutoff of 600 eV or four k-points moved an element's in r²SCAN by under 1% on average. No larger cell was tried, and no second code has repeated a film.", "lab_check": "Against seven measured couplings of Zn, Ga and O in crystalline oxides and hydroxides, r²SCAN's median miss was 20%, which misses our bar of 15%, LAK's 20% and HSE06's 18%. r²SCAN's were 20 to 26% too small at three Ga, 43% at the one Zn, and up to 17% too large at three O. With semicore potentials, which we tried afterwards, its median miss was 18%. We found none at In or H, or in a film.", "series": "Quadrupole couplings: added H atoms in amorphous InGaZnO₄ (cooled at 270 K/ps)", "cell": {"name": "cell 7, site 73", "atoms_with_no_defect": "In24 Ga24 Zn24 O96", "side_Å": 12.9, "film's_density_g/cm³": 5.75}, "charge": "+1", "hydrogen_is": "a hydroxyl", "atoms_within_4_Å_of_the_defect_or_described_below,_by_their_numbers_in_this_cell,_xyz_in_Å": "H 168: 0.00 0.00 0.00; O 165: 0.22 0.58 -0.75; O 117: -1.35 1.40 1.57; Zn 60: -2.17 1.51 -0.11; In 3: 0.40 -0.67 -2.53; In 10: 2.02 1.70 -0.39; O 143: -0.43 -2.27 -1.36; O 105: -1.57 -1.86 1.27; O 89: 2.96 0.26 0.80; O 157: 1.15 -1.28 2.69; Ga 42: -0.09 2.55 2.19; Ga 28: -0.61 -1.89 2.78; O 128: 2.13 -1.83 -2.00; O 109: 1.38 2.95 1.15; Ga 32: -1.74 -3.05 -0.28; In 12: 2.74 -1.77 1.45; Ga 24: 1.14 -3.23 -1.29; O 116: -3.34 0.68 -1.33; O 150: -1.33 0.10 -3.47; Zn 54: -2.36 0.75 3.13", "nuclei": [{"nucleus": "²H of atom 168", "is": "a hydroxyl's H", "neighbours_(and_how_many_O_each_metal_has)": "nearest O at 0.972 and 2.50 Å; its O has In at 2.15 Å (5 O), In at 2.19 Å (6 O)", "C_Q_MHz": {"r²SCAN": 0.285, "LAK": 0.286, "HSE06": 0.286}, "η": {"r²SCAN": 0.02, "LAK": 0.02, "HSE06": 0.02}}, {"nucleus": "¹⁷O of atom 165", "is": "a hydroxyl's O", "neighbours_(and_how_many_O_each_metal_has)": "In at 2.15 Å (5 O), In at 2.19 Å (6 O); H at 0.972 Å", "from_the_defect_Å": 0.97, "in_the_perfect_film": "Zn at 1.99 Å (4 O), In at 2.03 Å (4 O), In at 2.09 Å (6 O)", "moved_from_there_Å": 0.35, "in_the_perfect_film_in_r²SCAN": {"C_Q_MHz": 6.04, "η": 0.32}, "C_Q_MHz": {"r²SCAN": -6.23, "LAK": -6.45, "HSE06": -6.23}, "η": {"r²SCAN": 0.41, "LAK": 0.35, "HSE06": 0.44}}, {"nucleus": "⁶⁷Zn of atom 60", "is": "the most changed metal within 4 Å", "neighbours": "O at 1.88, 1.88 and 2.00 Å; nearest metal Ga at 3.11 Å", "from_the_defect_Å": 2.64, "in_the_perfect_film": "O at 1.93, 1.95, 1.99 and 2.12 Å; nearest metal Ga at 3.22 Å", "moved_from_there_Å": 0.37, "in_the_perfect_film_in_r²SCAN": {"C_Q_MHz": 26.5, "η": 0.6}, "C_Q_MHz": {"r²SCAN": 44.3, "LAK": 44.9, "HSE06": 45.0}, "η": {"r²SCAN": 0.7, "LAK": 0.69, "HSE06": 0.75}}], "other_atoms_within_4_Å": {"columns": "the atom (and its neighbours), its distance from the defect in Å, C_Q in MHz in the perfect film in r²SCAN, the same here in r²SCAN, LAK and HSE06, and η here in r²SCAN", "rows": ["O 117 (GaZn2) 2.50 5.57 5.13 4.78 5.30 0.41", "In 3 (6 O) 2.65 109 -146 -145 -154 0.95", "In 10 (5 O, was 4 O) 2.67 189 -301 -299 -320 0.23", "O 143 (InGa2) 2.68 5.69 5.52 5.16 5.74 0.24", "O 105 (Ga3) 2.75 4.76 4.13 3.80 4.28 0.70", "O 89 (In2Ga) 3.07 5.58 5.51 5.09 5.78 0.13", "O 157 (InGaZn) 3.19 5.17 4.96 4.59 5.18 0.47", "Ga 42 (4 O) 3.36 -16.6 12.6 12.6 13.3 0.95", "Ga 28 (4 O) 3.42 -19.6 -19.8 -19.7 -20.6 0.37", "O 128 (InGa2) 3.45 5.05 4.93 4.58 5.17 0.60", "O 109 (In2Ga) 3.45 6.02 6.19 5.69 6.47 0.29", "Ga 32 (5 O) 3.53 -12.7 -12.5 -12.6 -13.0 0.26", "In 12 (5 O) 3.57 222 207 205 219 0.91", "Ga 24 (4 O) 3.66 20.1 18.4 18.3 18.9 0.37", "O 116 (GaZn2) 3.66 5.19 5.43 5.04 5.64 0.70", "O 150 (In2GaZn) 3.71 2.98 3.27 3.01 3.51 0.33", "Zn 54 (4 O) 3.99 12.1 10.4 10.7 10.6 0.45"]}, "run_times": ["r²SCAN ground state, with core levels and field gradients, in VASP, 2 runs (168 to 169 atoms): 617 to 680 s each on 16 vCPUs (AMD EPYC, Intel Xeon).", "LAK ground state, with core levels and field gradients, in VASP (169 atoms): 823 s on 16 vCPUs (AMD EPYC).", "HSE06 ground state, with core levels and field gradients, in VASP (169 atoms): 6,076 s on 16 vCPUs (AMD EPYC)."]}